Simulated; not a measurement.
{"series": "A molecule breaks one of a surface atom's bonds (the etchant: HF; the surface: β-Si₃N₄(0001) with 6.0 NH₂ and 6.0 NH per nm²; the site: 1; the bond: to *NH (a back bond); the atom's end groups: Cl; the atom's bonds to the solid: 3)", "what_changes": "the proton's relay", "about": "These values are gathered from the members' own records, and the series may have further members that aren't given here. A pair of members is compared in the methods that have both. The methods disagree on it if two put it in opposite orders, each by more than any stated margin, and it's otherwise too close to tell if one is within that margin. Signs are counted likewise. A percentage is null where the mean size is within the margin. Agreement between methods doesn't show that they're right.", "quantities": [{"quantity": "the barrier from the lowest earlier minimum on the surface to the saddle, in eV", "methods_and_checks": ["Plane-wave PAW DFT on slabs in VASP 6.6.1, with no zero-point terms. A learned potential proposed the structures, r²SCAN+rVV10 converged them, and any other method is a single point on those. Where 17 saddles from the same search were set against experiments, mostly for small molecules on silicon and metals, r²SCAN+rVV10's energy from the gas was off by 0.38 eV on average (70% of their mean size), and too low in 16. Against seven measured activation energies of eliminations from silanes, halodisilanes and germanes in the gas, r²SCAN+rVV10 with zero-point terms was off by 0.18 eV on average (8%), and missed our mark on the changes between like reactions (0.28 eV off, or about 100% of their mean size). On those molecules ωB97M-V (7%) and CCSD(T) (5%) met our marks. The highest step of one atom's removal didn't predict the measured activation energies of eight whole etches of Si and SiO₂, and missed our mark. Three of those, all by halogens or their atoms, had a stage for which no path to a stable product was found, and the other five were off by 0.8 eV on average (about 80%). These checks, and any counts of repeated searches, are from calculations in our DFT code, another code. The quickest 26 of 28 steps that were searched afresh in both codes had the same sort of outcome, though in one a search found only a part of the path. Their r²SCAN+rVV10 barriers and other energies differed by a mean 0.018 eV (under 2%), and by at most 0.05 eV but for two reaction energies (0.13 and 0.28 eV), whose searches probably found different products. The other 2 weren't compared. RPBE has no dispersion term, so can put a state that dispersion binds, as it does a large adsorbed molecule, far too high. The methods' agreement is therefore also counted without it. A value “on a cluster” is a hybrid's on the slab, corrected to the named method on a cluster that is cut from it, and so isn't independent of that hybrid's."], "members": [{"member": "H₂O", "note": "Its own record lists a doubt. The bond may stay as a dative one, so this is an addition across it.", "r²SCAN+rVV10": 1.73, "CCSD(T) on a cluster": 1.93, "HSE06-D3(BJ)": 1.72, "rev-vdW-DF2": 1.61, "RPBE": 1.73, "ωB97M-V on a cluster": 1.85}, {"member": "none", "note": "Its own record lists a doubt. The bond may stay as a dative one, so this is an addition across it.", "r²SCAN+rVV10": 1.56, "CCSD(T) on a cluster": 1.83, "HSE06-D3(BJ)": 1.71, "rev-vdW-DF2": 1.53, "RPBE": 1.87, "ωB97M-V on a cluster": 1.71}], "agreement": {"margin": 0.03, "all methods but CCSD(T) on a cluster and RPBE and ωB97M-V on a cluster": {"on_each_member's_sign": {"agree": 2, "disagree": 0}, "on_each_pair's_order": {"agree": 0, "disagree": 0, "too_close_to_tell": 1}}, "all methods": {"on_each_member's_sign": {"agree": 2, "disagree": 0}, "on_each_pair's_order": {"agree": 0, "disagree": 1}}, "HSE06-D3(BJ) against r²SCAN+rVV10": {"on_each_member's_sign": {"agree": 2, "disagree": 0}, "on_each_pair's_order": {"agree": 0, "disagree": 0, "too_close_to_tell": 1}, "mean_difference": 0.07, "mean_absolute_difference_as_percent_of_the_mean_size": 4.9, "mean_absolute_difference_in_changes_between_members_as_percent_of_their_mean_size": 94.1}, "rev-vdW-DF2 against r²SCAN+rVV10": {"on_each_member's_sign": {"agree": 2, "disagree": 0}, "on_each_pair's_order": {"agree": 1, "disagree": 0}, "mean_difference": -0.075, "mean_absolute_difference_as_percent_of_the_mean_size": 4.6, "mean_absolute_difference_in_changes_between_members_as_percent_of_their_mean_size": 52.9}, "CCSD(T) on a cluster against r²SCAN+rVV10": {"on_each_member's_sign": {"agree": 2, "disagree": 0}, "on_each_pair's_order": {"agree": 1, "disagree": 0}, "mean_difference": 0.235, "mean_absolute_difference_as_percent_of_the_mean_size": 14.3, "mean_absolute_difference_in_changes_between_members_as_percent_of_their_mean_size": 41.2}, "RPBE against r²SCAN+rVV10": {"on_each_member's_sign": {"agree": 2, "disagree": 0}, "on_each_pair's_order": {"agree": 0, "disagree": 1}, "mean_difference": 0.155, "mean_absolute_difference_as_percent_of_the_mean_size": 9.4, "mean_absolute_difference_in_changes_between_members_as_percent_of_their_mean_size": 182.4}, "ωB97M-V on a cluster against r²SCAN+rVV10": {"on_each_member's_sign": {"agree": 2, "disagree": 0}, "on_each_pair's_order": {"agree": 1, "disagree": 0}, "mean_difference": 0.135, "mean_absolute_difference_as_percent_of_the_mean_size": 8.2, "mean_absolute_difference_in_changes_between_members_as_percent_of_their_mean_size": 17.6}}}, {"quantity": "the largest rise on the whole way from the reactants to the products, any desorption included, in eV", "methods_and_checks": ["Plane-wave PAW DFT on slabs in VASP 6.6.1, with no zero-point terms. A learned potential proposed the structures, r²SCAN+rVV10 converged them, and any other method is a single point on those. Where 17 saddles from the same search were set against experiments, mostly for small molecules on silicon and metals, r²SCAN+rVV10's energy from the gas was off by 0.38 eV on average (70% of their mean size), and too low in 16. Against seven measured activation energies of eliminations from silanes, halodisilanes and germanes in the gas, r²SCAN+rVV10 with zero-point terms was off by 0.18 eV on average (8%), and missed our mark on the changes between like reactions (0.28 eV off, or about 100% of their mean size). On those molecules ωB97M-V (7%) and CCSD(T) (5%) met our marks. The highest step of one atom's removal didn't predict the measured activation energies of eight whole etches of Si and SiO₂, and missed our mark. Three of those, all by halogens or their atoms, had a stage for which no path to a stable product was found, and the other five were off by 0.8 eV on average (about 80%). These checks, and any counts of repeated searches, are from calculations in our DFT code, another code. The quickest 26 of 28 steps that were searched afresh in both codes had the same sort of outcome, though in one a search found only a part of the path. Their r²SCAN+rVV10 barriers and other energies differed by a mean 0.018 eV (under 2%), and by at most 0.05 eV but for two reaction energies (0.13 and 0.28 eV), whose searches probably found different products. The other 2 weren't compared. RPBE has no dispersion term, so can put a state that dispersion binds, as it does a large adsorbed molecule, far too high. The methods' agreement is therefore also counted without it. A value “on a cluster” is a hybrid's on the slab, corrected to the named method on a cluster that is cut from it, and so isn't independent of that hybrid's."], "members": [{"member": "H₂O", "note": "Its own record lists a doubt. The bond may stay as a dative one, so this is an addition across it.", "r²SCAN+rVV10": 1.73, "CCSD(T) on a cluster": 1.93, "HSE06-D3(BJ)": 1.72, "rev-vdW-DF2": 1.61, "RPBE": 1.73, "ωB97M-V on a cluster": 1.85}, {"member": "none", "note": "Its own record lists a doubt. The bond may stay as a dative one, so this is an addition across it.", "r²SCAN+rVV10": 1.56, "CCSD(T) on a cluster": 1.83, "HSE06-D3(BJ)": 1.71, "rev-vdW-DF2": 1.53, "RPBE": 1.87, "ωB97M-V on a cluster": 1.71}], "agreement": {"margin": 0.03, "all methods but CCSD(T) on a cluster and RPBE and ωB97M-V on a cluster": {"on_each_member's_sign": {"agree": 2, "disagree": 0}, "on_each_pair's_order": {"agree": 0, "disagree": 0, "too_close_to_tell": 1}}, "all methods": {"on_each_member's_sign": {"agree": 2, "disagree": 0}, "on_each_pair's_order": {"agree": 0, "disagree": 1}}, "HSE06-D3(BJ) against r²SCAN+rVV10": {"on_each_member's_sign": {"agree": 2, "disagree": 0}, "on_each_pair's_order": {"agree": 0, "disagree": 0, "too_close_to_tell": 1}, "mean_difference": 0.07, "mean_absolute_difference_as_percent_of_the_mean_size": 4.9, "mean_absolute_difference_in_changes_between_members_as_percent_of_their_mean_size": 94.1}, "rev-vdW-DF2 against r²SCAN+rVV10": {"on_each_member's_sign": {"agree": 2, "disagree": 0}, "on_each_pair's_order": {"agree": 1, "disagree": 0}, "mean_difference": -0.075, "mean_absolute_difference_as_percent_of_the_mean_size": 4.6, "mean_absolute_difference_in_changes_between_members_as_percent_of_their_mean_size": 52.9}, "CCSD(T) on a cluster against r²SCAN+rVV10": {"on_each_member's_sign": {"agree": 2, "disagree": 0}, "on_each_pair's_order": {"agree": 1, "disagree": 0}, "mean_difference": 0.235, "mean_absolute_difference_as_percent_of_the_mean_size": 14.3, "mean_absolute_difference_in_changes_between_members_as_percent_of_their_mean_size": 41.2}, "RPBE against r²SCAN+rVV10": {"on_each_member's_sign": {"agree": 2, "disagree": 0}, "on_each_pair's_order": {"agree": 0, "disagree": 1}, "mean_difference": 0.155, "mean_absolute_difference_as_percent_of_the_mean_size": 9.4, "mean_absolute_difference_in_changes_between_members_as_percent_of_their_mean_size": 182.4}, "ωB97M-V on a cluster against r²SCAN+rVV10": {"on_each_member's_sign": {"agree": 2, "disagree": 0}, "on_each_pair's_order": {"agree": 1, "disagree": 0}, "mean_difference": 0.135, "mean_absolute_difference_as_percent_of_the_mean_size": 8.2, "mean_absolute_difference_in_changes_between_members_as_percent_of_their_mean_size": 17.6}}}, {"quantity": "the saddle's energy from the gas, in eV", "methods_and_checks": ["Plane-wave PAW DFT on slabs in VASP 6.6.1, with no zero-point terms. A learned potential proposed the structures, r²SCAN+rVV10 converged them, and any other method is a single point on those. Where 17 saddles from the same search were set against experiments, mostly for small molecules on silicon and metals, r²SCAN+rVV10's energy from the gas was off by 0.38 eV on average (70% of their mean size), and too low in 16. Against seven measured activation energies of eliminations from silanes, halodisilanes and germanes in the gas, r²SCAN+rVV10 with zero-point terms was off by 0.18 eV on average (8%), and missed our mark on the changes between like reactions (0.28 eV off, or about 100% of their mean size). On those molecules ωB97M-V (7%) and CCSD(T) (5%) met our marks. The highest step of one atom's removal didn't predict the measured activation energies of eight whole etches of Si and SiO₂, and missed our mark. Three of those, all by halogens or their atoms, had a stage for which no path to a stable product was found, and the other five were off by 0.8 eV on average (about 80%). These checks, and any counts of repeated searches, are from calculations in our DFT code, another code. The quickest 26 of 28 steps that were searched afresh in both codes had the same sort of outcome, though in one a search found only a part of the path. Their r²SCAN+rVV10 barriers and other energies differed by a mean 0.018 eV (under 2%), and by at most 0.05 eV but for two reaction energies (0.13 and 0.28 eV), whose searches probably found different products. The other 2 weren't compared. RPBE has no dispersion term, so can put a state that dispersion binds, as it does a large adsorbed molecule, far too high. The methods' agreement is therefore also counted without it. A value “on a cluster” is a hybrid's on the slab, corrected to the named method on a cluster that is cut from it, and so isn't independent of that hybrid's."], "members": [{"member": "H₂O", "note": "Its own record lists a doubt. The bond may stay as a dative one, so this is an addition across it.", "r²SCAN+rVV10": 0.25, "CCSD(T) on a cluster": 0.62, "HSE06-D3(BJ)": 0.39, "rev-vdW-DF2": 0.28, "RPBE": 1.11, "ωB97M-V on a cluster": 0.51}, {"member": "none", "note": "Its own record lists a doubt. The bond may stay as a dative one, so this is an addition across it.", "r²SCAN+rVV10": 0.75, "CCSD(T) on a cluster": 1.07, "HSE06-D3(BJ)": 0.96, "rev-vdW-DF2": 0.76, "RPBE": 1.4, "ωB97M-V on a cluster": 0.94}], "agreement": {"margin": 0.03, "all methods but CCSD(T) on a cluster and RPBE and ωB97M-V on a cluster": {"on_each_member's_sign": {"agree": 2, "disagree": 0}, "on_each_pair's_order": {"agree": 1, "disagree": 0}}, "all methods": {"on_each_member's_sign": {"agree": 2, "disagree": 0}, "on_each_pair's_order": {"agree": 1, "disagree": 0}}, "HSE06-D3(BJ) against r²SCAN+rVV10": {"on_each_member's_sign": {"agree": 2, "disagree": 0}, "on_each_pair's_order": {"agree": 1, "disagree": 0}, "mean_difference": 0.175, "mean_absolute_difference_as_percent_of_the_mean_size": 35.0, "mean_absolute_difference_in_changes_between_members_as_percent_of_their_mean_size": 14.0}, "rev-vdW-DF2 against r²SCAN+rVV10": {"on_each_member's_sign": {"agree": 2, "disagree": 0}, "on_each_pair's_order": {"agree": 1, "disagree": 0}, "mean_difference": 0.02, "mean_absolute_difference_as_percent_of_the_mean_size": 4.0, "mean_absolute_difference_in_changes_between_members_as_percent_of_their_mean_size": 4.0}, "CCSD(T) on a cluster against r²SCAN+rVV10": {"on_each_member's_sign": {"agree": 2, "disagree": 0}, "on_each_pair's_order": {"agree": 1, "disagree": 0}, "mean_difference": 0.345, "mean_absolute_difference_as_percent_of_the_mean_size": 69.0, "mean_absolute_difference_in_changes_between_members_as_percent_of_their_mean_size": 10.0}, "RPBE against r²SCAN+rVV10": {"on_each_member's_sign": {"agree": 2, "disagree": 0}, "on_each_pair's_order": {"agree": 1, "disagree": 0}, "mean_difference": 0.755, "mean_absolute_difference_as_percent_of_the_mean_size": 151.0, "mean_absolute_difference_in_changes_between_members_as_percent_of_their_mean_size": 42.0}, "ωB97M-V on a cluster against r²SCAN+rVV10": {"on_each_member's_sign": {"agree": 2, "disagree": 0}, "on_each_pair's_order": {"agree": 1, "disagree": 0}, "mean_difference": 0.225, "mean_absolute_difference_as_percent_of_the_mean_size": 45.0, "mean_absolute_difference_in_changes_between_members_as_percent_of_their_mean_size": 14.0}}}, {"quantity": "the adsorption energy, in eV", "methods_and_checks": ["Plane-wave PAW DFT on slabs in VASP 6.6.1, with no zero-point terms. A learned potential proposed the structures, r²SCAN+rVV10 converged them, and any other method is a single point on those. Where 17 saddles from the same search were set against experiments, mostly for small molecules on silicon and metals, r²SCAN+rVV10's energy from the gas was off by 0.38 eV on average (70% of their mean size), and too low in 16. Against seven measured activation energies of eliminations from silanes, halodisilanes and germanes in the gas, r²SCAN+rVV10 with zero-point terms was off by 0.18 eV on average (8%), and missed our mark on the changes between like reactions (0.28 eV off, or about 100% of their mean size). On those molecules ωB97M-V (7%) and CCSD(T) (5%) met our marks. The highest step of one atom's removal didn't predict the measured activation energies of eight whole etches of Si and SiO₂, and missed our mark. Three of those, all by halogens or their atoms, had a stage for which no path to a stable product was found, and the other five were off by 0.8 eV on average (about 80%). These checks, and any counts of repeated searches, are from calculations in our DFT code, another code. The quickest 26 of 28 steps that were searched afresh in both codes had the same sort of outcome, though in one a search found only a part of the path. Their r²SCAN+rVV10 barriers and other energies differed by a mean 0.018 eV (under 2%), and by at most 0.05 eV but for two reaction energies (0.13 and 0.28 eV), whose searches probably found different products. The other 2 weren't compared. RPBE has no dispersion term, so can put a state that dispersion binds, as it does a large adsorbed molecule, far too high. The methods' agreement is therefore also counted without it. A value “on a cluster” is a hybrid's on the slab, corrected to the named method on a cluster that is cut from it, and so isn't independent of that hybrid's."], "members": [{"member": "H₂O", "note": "Its own record lists a doubt. The bond may stay as a dative one, so this is an addition across it.", "r²SCAN+rVV10": -1.47, "CCSD(T) on a cluster": -1.31, "HSE06-D3(BJ)": -1.33, "rev-vdW-DF2": -1.33, "RPBE": -0.62, "ωB97M-V on a cluster": -1.34}, {"member": "none", "note": "Its own record lists a doubt. The bond may stay as a dative one, so this is an addition across it.", "r²SCAN+rVV10": -0.82, "CCSD(T) on a cluster": -0.75, "HSE06-D3(BJ)": -0.75, "rev-vdW-DF2": -0.77, "RPBE": -0.47, "ωB97M-V on a cluster": -0.77}], "agreement": {"margin": 0.03, "all methods but CCSD(T) on a cluster and RPBE and ωB97M-V on a cluster": {"on_each_member's_sign": {"agree": 2, "disagree": 0}, "on_each_pair's_order": {"agree": 1, "disagree": 0}}, "all methods": {"on_each_member's_sign": {"agree": 2, "disagree": 0}, "on_each_pair's_order": {"agree": 1, "disagree": 0}}, "HSE06-D3(BJ) against r²SCAN+rVV10": {"on_each_member's_sign": {"agree": 2, "disagree": 0}, "on_each_pair's_order": {"agree": 1, "disagree": 0}, "mean_difference": 0.105, "mean_absolute_difference_as_percent_of_the_mean_size": 9.2, "mean_absolute_difference_in_changes_between_members_as_percent_of_their_mean_size": 10.8}, "rev-vdW-DF2 against r²SCAN+rVV10": {"on_each_member's_sign": {"agree": 2, "disagree": 0}, "on_each_pair's_order": {"agree": 1, "disagree": 0}, "mean_difference": 0.095, "mean_absolute_difference_as_percent_of_the_mean_size": 8.3, "mean_absolute_difference_in_changes_between_members_as_percent_of_their_mean_size": 13.8}, "CCSD(T) on a cluster against r²SCAN+rVV10": {"on_each_member's_sign": {"agree": 2, "disagree": 0}, "on_each_pair's_order": {"agree": 1, "disagree": 0}, "mean_difference": 0.115, "mean_absolute_difference_as_percent_of_the_mean_size": 10.0, "mean_absolute_difference_in_changes_between_members_as_percent_of_their_mean_size": 13.8}, "RPBE against r²SCAN+rVV10": {"on_each_member's_sign": {"agree": 2, "disagree": 0}, "on_each_pair's_order": {"agree": 1, "disagree": 0}, "mean_difference": 0.6, "mean_absolute_difference_as_percent_of_the_mean_size": 52.4, "mean_absolute_difference_in_changes_between_members_as_percent_of_their_mean_size": 76.9}, "ωB97M-V on a cluster against r²SCAN+rVV10": {"on_each_member's_sign": {"agree": 2, "disagree": 0}, "on_each_pair's_order": {"agree": 1, "disagree": 0}, "mean_difference": 0.09, "mean_absolute_difference_as_percent_of_the_mean_size": 7.9, "mean_absolute_difference_in_changes_between_members_as_percent_of_their_mean_size": 12.3}}}, {"quantity": "the reaction energy, in eV", "methods_and_checks": ["Plane-wave PAW DFT on slabs in VASP 6.6.1, with no zero-point terms. A learned potential proposed the structures, r²SCAN+rVV10 converged them, and any other method is a single point on those. Where 17 saddles from the same search were set against experiments, mostly for small molecules on silicon and metals, r²SCAN+rVV10's energy from the gas was off by 0.38 eV on average (70% of their mean size), and too low in 16. Against seven measured activation energies of eliminations from silanes, halodisilanes and germanes in the gas, r²SCAN+rVV10 with zero-point terms was off by 0.18 eV on average (8%), and missed our mark on the changes between like reactions (0.28 eV off, or about 100% of their mean size). On those molecules ωB97M-V (7%) and CCSD(T) (5%) met our marks. The highest step of one atom's removal didn't predict the measured activation energies of eight whole etches of Si and SiO₂, and missed our mark. Three of those, all by halogens or their atoms, had a stage for which no path to a stable product was found, and the other five were off by 0.8 eV on average (about 80%). These checks, and any counts of repeated searches, are from calculations in our DFT code, another code. The quickest 26 of 28 steps that were searched afresh in both codes had the same sort of outcome, though in one a search found only a part of the path. Their r²SCAN+rVV10 barriers and other energies differed by a mean 0.018 eV (under 2%), and by at most 0.05 eV but for two reaction energies (0.13 and 0.28 eV), whose searches probably found different products. The other 2 weren't compared. RPBE has no dispersion term, so can put a state that dispersion binds, as it does a large adsorbed molecule, far too high. The methods' agreement is therefore also counted without it. A value “on a cluster” is a hybrid's on the slab, corrected to the named method on a cluster that is cut from it, and so isn't independent of that hybrid's. A relay comes back unchanged, so it can't change this energy. Any differences here only show which forms of the surface and the product each case's search found."], "members": [{"member": "H₂O", "note": "Its own record lists a doubt. The bond may stay as a dative one, so this is an addition across it. It's to the lowest product found.", "r²SCAN+rVV10": 0.12, "HSE06-D3(BJ)": 0.3, "rev-vdW-DF2": 0.17, "RPBE": 0.72}, {"member": "none", "note": "Its own record lists a doubt. The bond may stay as a dative one, so this is an addition across it. It's to the lowest product found. The path's own is +0.17 eV in r²SCAN+rVV10.", "r²SCAN+rVV10": 0.12, "HSE06-D3(BJ)": 0.3, "rev-vdW-DF2": 0.17, "RPBE": 0.72}], "agreement": {"margin": 0.03, "all methods but RPBE": {"on_each_member's_sign": {"agree": 2, "disagree": 0}, "on_each_pair's_order": {"agree": 0, "disagree": 0, "too_close_to_tell": 1}}, "all methods": {"on_each_member's_sign": {"agree": 2, "disagree": 0}, "on_each_pair's_order": {"agree": 0, "disagree": 0, "too_close_to_tell": 1}}, "HSE06-D3(BJ) against r²SCAN+rVV10": {"on_each_member's_sign": {"agree": 2, "disagree": 0}, "on_each_pair's_order": {"agree": 0, "disagree": 0, "too_close_to_tell": 1}, "mean_difference": 0.18, "mean_absolute_difference_as_percent_of_the_mean_size": 150.0, "mean_absolute_difference_in_changes_between_members_as_percent_of_their_mean_size": null}, "rev-vdW-DF2 against r²SCAN+rVV10": {"on_each_member's_sign": {"agree": 2, "disagree": 0}, "on_each_pair's_order": {"agree": 0, "disagree": 0, "too_close_to_tell": 1}, "mean_difference": 0.05, "mean_absolute_difference_as_percent_of_the_mean_size": 41.7, "mean_absolute_difference_in_changes_between_members_as_percent_of_their_mean_size": null}, "RPBE against r²SCAN+rVV10": {"on_each_member's_sign": {"agree": 2, "disagree": 0}, "on_each_pair's_order": {"agree": 0, "disagree": 0, "too_close_to_tell": 1}, "mean_difference": 0.6, "mean_absolute_difference_as_percent_of_the_mean_size": 500.0, "mean_absolute_difference_in_changes_between_members_as_percent_of_their_mean_size": null}}}]}